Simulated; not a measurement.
{"formula": "BaFeSn2F8", "space_group": "P-1", "property": "magnetic ground state among collinear orders", "method": {"name": "r²SCAN+U (U = 2.5 eV on Fe)", "program": "dft", "known_error": "On oxides and halides with a U in our tests, it told rightly whether a magnet has a net moment or is an antiferromagnet in 158 of 184, missed measured ordered moments by 0.3 μB on average, and gave an order to 10 of 11 that really have none. Its competing phases and elements may have used one too. Put on one zero, their energies agreed within 0.13 meV per atom in nine of ten, but about one magnetic run in fifty ended in another state."}, "notes": ["The moments are spins alone, and a site's is that within a sphere whose radius is about 0.4 of its atom's shortest bond.", "A label such as F2 counts that element's sites, in the structure's order.", "The values with spin–orbit coupling rest on a further run, with no atom moved and the spins started along c. All the others leave it out.", "In our tests on five chlorides and bromides, the gap in r²SCAN with a U was up to 1.5 eV too narrow. We have tested no fluoride, whose gap may be several eV too narrow."], "caution": "Some of these results are doubtful; see the notes after them.", "structure": {"cell": {"a": 4.797, "b": 5.232, "c": 7.884, "alpha": 90.58, "beta": 98.59, "gamma": 89.96}, "sites": [["Ba", "1a", 0, 0, 0], ["Fe", "1b", 0, 0, 0.5], ["Sn", "2i", 0.4357, 0.5241, 0.2642], ["F", "2i", 0.1882, 0.2357, 0.7153], ["F", "2i", 0.186, 0.1522, 0.3196], ["F", "2i", 0.3034, 0.6743, 0.5466], ["F", "2i", 0.435, 0.7513, 0.9097]], "relaxed_in": "r²SCAN+U (U = 2.5 eV on Fe)", "starting_structure": "a calculated one from the Alexandria database"}, "values": {"magnetic_order": "ferromagnetic", "kind_of_order_is_decided_in_this_method": false, "net_moment_μB_per_formula_unit": 4.0, "magnetisation_T": 0.24, "site_moments_μB": {"Fe": 3.42, "F2": 0.04}, "with_spin_orbit": {"sizes_of_spin_moments_μB": {"Fe": 3.41}, "net_spin_moment_μB_per_formula_unit": 4.0}, "without_it_on_the_same_k_points": {"sizes_of_spin_moments_μB": {"Fe": 3.42}, "net_spin_moment_μB_per_formula_unit": 4.0}, "list_of_orders": [{"order": "spins opposed in none of the Fe–Fe pairs at 4.80 Å, all at 5.23 Å and all at 7.88 Å", "energy_meV_per_magnetic_atom": -0.2}, {"order": "spins opposed in all of the Fe–Fe pairs at 4.80 Å, none at 5.23 Å and all at 7.88 Å", "energy_meV_per_magnetic_atom": -0.2}, {"order": "spins opposed in all of the Fe–Fe pairs at 4.80 Å, none at 5.23 Å and none at 7.88 Å", "energy_meV_per_magnetic_atom": -0.2}, {"order": "spins opposed in none of the Fe–Fe pairs at 4.80 Å, all at 5.23 Å and none at 7.88 Å", "energy_meV_per_magnetic_atom": -0.2}, {"order": "parallel spins", "energy_meV_per_magnetic_atom": 0}]}, "ground_state": {"method": "r²SCAN+U", "program": "dft", "energy_above_hull_meV_per_atom": 79}, "notes_on_the_results": {"notes": ["By their coarse meshes of k-points, the list's energies can be several meV off.", "The lowest orders that were compared lie within 1 meV per magnetic atom of each other, so in this method the crystal would order only below about 10 K, if at all, unless other pairs of spins couple more strongly.", "The magnetic order is undecided, since the lowest states are too close to rank with confidence. One of them has opposed spins and no net moment, and the values are for another.", "No state is clearly lower than this one, of those found from nine collinear starts. The list's distances and energies, per Fe, are from rougher runs with fewer k-points, on the structure relaxed from parallel spins. With the full k-points, and relaxed only where that promised a gain, the best other state lies 0.2 meV per Fe lower. That is so slight that parallel spins are shown by convention. The gap depends on the order: in r²SCAN+U and on the same k-points, another state, with opposed spins and no net moment, has a gap that is 0.07 eV wider. The list leaves out further states, from 0.0 up.", "The electrons with a U may settle in several states, and this is the lowest that a search found in this cell."]}}